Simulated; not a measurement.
{"step": "Al(Me-amd)(CH3)* → Al(CH3)* + Me-amd*", "abbreviations": {"Me-amd": "N,N'-dimethylacetamidinate, C4H9N2"}, "face": "Ni₂Al₃(10-11)", "about": "Part of a network of reactions for the thermal atomic layer deposition of Ni2Al3 on itself. The slab was cut from the crystal at rev-vdW-DF2's lattice (a = 4.023, c = 4.895 Å), and is 8.5 Å thick, with its lowest 56% of atoms held and Al outermost. In rev-vdW-DF2 it had the lowest surface energy of 27 endings of 9 low-index faces that aren't polar, each in its smallest cell, at chemical potentials midway between those of the film's equilibria with its two neighbouring solids. In rev-vdW-DF2's tests of this slab with Cl, CO and an adatom, a finer k-mesh than the energies' moved an energy of adsorption by up to 0.01 eV (0.9%), a wider cell (where the site was the same) by 0.01 eV (0.9%), and more held layers by 0.04 eV (2.9%), where the percentages are of those energies' mean size.", "method": "Plane-wave PAW DFT in our DFT code. rev-vdW-DF2 made the structures and vibrations, from starts that learned potentials proposed, and r²SCAN+rVV10, optB88-vdW and RPBE are single points on those structures. optB88-vdW is close kin to rev-vdW-DF2, so their agreement shows little, and RPBE has no dispersion, so it binds large fragments too weakly. A star marks what is adsorbed. Each fragment is alone in its cell on a clean face, where a film that grows is crowded and rough. Energies are electronic, with no zero-point energy unless they say so. The slab is Al60Ni30, with its lowest 50 atoms held, in a cell of 1.21 nm² by 27.5 Å, with a dipole correction. Its k-mesh is 2×2 shifted for structures and 3×3 for energies, which are extrapolated from a Gaussian smearing of 0.2 eV. Each energy had a search for lower electronic states. rev-vdW-DF2's also tested for a magnet, and the other methods have spin only where it found one. Wavenumbers are with the slab held still, so by the reduced mass the stretch of a bond to one of its atoms is too low, by up to about half where that atom is much the lighter. Reactants and products are each at their lowest found, and apart, from runs that aren't among those timed here. Atoms count as bonded within 1.22 times the sum of their covalent radii plus 0.1 Å, and hollows of different stacking aren't told apart.", "search": "The learned potential PET-MAD began 32 scans, and refined the lowest, which it also tried at 24 other places. Another learned potential climbed from 32 copies of the lowest tops. DFT tried 3 of the lowest paths, and a lower one may exist. Moves between sites and conformers are taken to be faster than the step. One calculator jumped between all these structures, which is the likely cause of any warning on its trajectory's energy.", "known_errors": ["Against 15 barriers of small molecules on Ru, Rh, Ir and NiAl, derived from measurements (three are those of functionals that match molecular beams, one of them RPBE), the mean absolute error was 0.41 eV (46% of the mean size) in rev-vdW-DF2, 0.50 (55%) in r²SCAN+rVV10, 0.35 (39%) in optB88-vdW and 0.16 (18%) in RPBE. On average rev-vdW-DF2 put the 7 from the gas 0.56 eV (77%) too low, the 5 splittings on the surface 0.29 eV (31%) too low and the 3 recombinations 0.28 eV (22%) too high. In rev-vdW-DF2, 29 differences between them of over 0.2 eV (0.87 on average) were 58% off, and 86% had the right sign. So rev-vdW-DF2 missed our pass mark (0.2 eV and 25%, with differences under 50% off and 85% right in sign). RPBE met it. Trends between faces are barely tested. No measured case had a halogen, a precursor or a large ligand, or was on Mo or a silicide.", "In all 26 whole reactions that were checked against tabulated enthalpies (of metal halides, carbonyls and RuO₄), all four methods put the way from the gaseous precursor to the film too far uphill, by a mean 1.6 to 1.9 eV a molecule (47% to 57% of the mean size). Their spread doesn't show this error, and how it's shared among the steps is unknown.", "A random 162 steps were searched again on PET-MAD alone, about three times as hard and from another seed. In rev-vdW-DF2 its top was over 0.1 eV lower (about 14% of a typical barrier) in 24, and that much higher in 11. Only 10 of the lower ones were converged saddles that lead to the products, and those were at most 0.5 eV lower.", "As a test of the program alone, VASP made r²SCAN+rVV10 single points on the same structures for 1099 steps of smaller fragments without spin. Its barriers differed from our DFT code's by a mean 0.004 eV (0.6% of their mean size), and by at most 0.03."], "outcome": "The top is a saddle that was converged on DFT's forces, with a negative curvature along its mode. DFT relaxations from its two sides gave the structures before and after it. Those could stop at 0.05 eV/Å, so either may be a shelf and no true minimum.", "top_above_the_reactants_eV": {"rev-vdW-DF2": 0.79, "r²SCAN+rVV10": 0.88, "optB88-vdW": 0.84, "RPBE": 0.57, "range": "0.31 eV, 40% of their mean size (0.09 eV without RPBE)"}, "reaction_energy_eV": {"rev-vdW-DF2": 0.02, "r²SCAN+rVV10": -0.04, "optB88-vdW": 0.08, "RPBE": -0.49, "range": "0.57 eV, 362% of their mean size (0.12 eV without RPBE)", "signs": "differ"}, "rates": {"about": "By transition-state theory, at kT/h over the highest in free energy of the top and the two sides, with no tunnelling, diffusion or count of equivalent paths. Where two fragments meet, a constant is per site, and is to be multiplied by both coverages. The adsorbate's atoms vibrate harmonically on a rigid slab, with imaginary modes and those under 50 cm⁻¹ raised to that, which understates the entropy of what is loosely bound.", "°C": [200, 300, 400], "forward": {"rev-vdW-DF2_zero_point_change_to_the_top_eV": 0.01, "rev-vdW-DF2_prefactor_over_the_top_at_300_°C_per_s": "5.9e+13", "log10_rate_constant_per_s": {"rev-vdW-DF2": [5.1, 6.7, 7.8], "r²SCAN+rVV10": [4.2, 5.9, 7.1], "optB88-vdW": [4.6, 6.3, 7.4], "RPBE": [7.5, 8.6, 9.4], "range": [3.3, 2.7, 2.3], "range_without_RPBE": [0.9, 0.8, 0.7]}}, "backward": {"rev-vdW-DF2_zero_point_change_to_the_top_eV": -0.02, "rev-vdW-DF2_prefactor_over_the_top_at_300_°C_per_s": "6.9e+11", "log10_rate_constant_per_s": {"rev-vdW-DF2": [3.7, 5.1, 6.1], "r²SCAN+rVV10": [2.2, 3.9, 5.1], "optB88-vdW": [3.9, 5.3, 6.3], "RPBE": [0.7, 2.6, 4.0], "range": [3.2, 2.7, 2.3], "range_without_RPBE": [1.7, 1.4, 1.2]}}}, "in_rev-vdW-DF2": {"apart": {"Al(Me-amd)(CH3)*": "Al to 3 Al; N to 1 Al (×2); C to 1 Al", "Al(CH3)*": "Al to 4 Al", "Me-amd*": "N to 1 Al (×2)"}, "along_the_path": {"before": {"eV_against_the_top_on_the_structures_mesh": -0.07, "parting_Al1–N10_Å": 2.15, "bonded": "Al to 2 Al; N to 1 Al (×2)"}, "top": {"eV_against_the_top_on_the_structures_mesh": 0.0, "parting_Al1–N10_Å": 2.65, "bonded": "Al to 2 Al; N to 1 Al (×2)"}, "after": {"eV_against_the_top_on_the_structures_mesh": -0.76, "parting_Al1–N10_Å": 4.26, "bonded": "Al to 4 Al; N to 1 Al (×2)"}}, "at_the_top": {"bonds_to_the_slab_Å": {"Al1–Al(s)": [2.5, 2.6], "N10–Al(s)": [2.0], "N16–Al(s)": [1.99]}, "own_bonds_Å": {"Al1–C2": 1.98, "C6–N10": 1.47, "N10–C11": 1.36, "C11–C12": 1.51, "C11–N16": 1.33, "N16–C17": 1.47}, "bader_charge_e": "not given, as its basins were doubtful", "work_function_eV": {"clean": 3.87, "with_it": 3.15}, "largest_move_of_a_slab_atom_Å": 0.38, "wavenumbers_cm-1": "100i 58 68 77 98 103 113 122 144 173 184 215 223 232 244 268 307 360 435 520 552 595 608 617 627 810 954 1001 1022 1077 1091 1103 1131 1137 1156 1338 1354 1378 1397 1399 1406 1412 1431 1434 1438 1445 1463 1498 2895 2911 2924 2943 2962 2977 2988 2996 2998 3005 3028 3063", "structure_Å": "Al1 0.00 0.00 2.16; C2 0.16 0.22 4.13; H3 1.10 -0.23 4.51; H4 0.20 1.29 4.36; H5 -0.68 -0.21 4.69; C6 -1.55 -2.79 2.96; H7 -1.86 -3.85 3.03; H8 -1.44 -2.37 3.97; H9 -2.36 -2.24 2.45; N10 -0.32 -2.63 2.16; C11 0.86 -2.95 2.76; C12 0.87 -3.54 4.14; H13 0.93 -2.76 4.91; H14 -0.05 -4.12 4.33; H15 1.73 -4.21 4.27; N16 2.00 -2.70 2.12; C17 3.25 -2.89 2.87; H18 3.19 -2.44 3.87; H19 3.52 -3.96 2.98; H20 4.06 -2.40 2.33; Al(s) 1.51 0.42 0.09; Al(s) -1.41 -0.10 0.10; Al(s) -0.63 -2.93 0.20; Al(s) 2.15 -2.22 0.20"}}, "run_times": ["a search for a fragment's poses with the learned potential PET-MAD (110 atoms): 1,095 s on 16 vCPUs (AMD EPYC).", "a search for a step's saddles with the learned potential PET-MAD (110 atoms): 2,011 s on 16 vCPUs (Intel Xeon).", "rev-vdW-DF2 search for a saddle and its ends in our DFT code, with the learned potential PET-MAD choosing the steps, 2 runs (110 atoms): 698 to 870 s each on 16 vCPUs (AMD EPYC, Intel Xeon).", "rev-vdW-DF2 relaxation of a slab in our DFT code (90 atoms): 31 s on 16 vCPUs (AMD EPYC).", "rev-vdW-DF2 single point on a slab in our DFT code, with a search for lower electronic states, 3 runs (90 to 110 atoms): 22 to 587 s each on 16 vCPUs (AMD EPYC, Intel Xeon).", "r²SCAN+rVV10 single point on a slab in our DFT code, with a search for lower electronic states, 2 runs (90 to 110 atoms): 160 to 209 s each on 16 vCPUs (AMD EPYC, Intel Xeon).", "optB88-vdW single point on a slab in our DFT code, with a search for lower electronic states, 2 runs (90 to 110 atoms): 66 to 123 s each on 16 vCPUs (Intel Xeon).", "RPBE single point on a slab in our DFT code, with a search for lower electronic states, 2 runs (90 to 110 atoms): 107 to 205 s each on 16 vCPUs (Intel Xeon).", "searches for saddles and their ends with a learned potential, and not DFT (110 atoms): 27 s on one shared H100.", "rev-vdW-DF2 force constants of an adsorbate by finite differences in our DFT code, 4 runs (110 atoms): 563 to 1,026 s each on 16 vCPUs (AMD EPYC, Intel Xeon)."]}